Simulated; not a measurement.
{"series": "A molecule breaks one of a surface atom's bonds (the etchant: HF; the proton's relay: HF; the surface: β-Si₃N₄(0001) with 6.0 OH and 6.0 NH per nm²; the site: 1; the bond: to *NH (a back bond); the atom's bonds to the solid: 3)", "what_changes": "the atom's end groups", "about": "These values are gathered from the members' own records, and the series may have further members that aren't given here. A pair of members is compared in the methods that have both. The methods disagree on it if two put it in opposite orders, each by more than any stated margin, and it's otherwise too close to tell if one is within that margin. Signs are counted likewise. A percentage is null where the mean size is within the margin. Agreement between methods doesn't show that they're right.", "quantities": [{"quantity": "the barrier from the lowest earlier minimum on the surface to the saddle, in eV", "methods_and_checks": ["Plane-wave PAW DFT on slabs in VASP 6.6.1, with no zero-point terms. A learned potential proposed the structures, r²SCAN+rVV10 converged them, and any other method is a single point on those. Where 17 saddles from the same search were set against experiments, mostly for small molecules on silicon and metals, r²SCAN+rVV10's energy from the gas was off by 0.38 eV on average (70% of their mean size), and too low in 16. Against seven measured activation energies of eliminations from silanes, halodisilanes and germanes in the gas, r²SCAN+rVV10 with zero-point terms was off by 0.18 eV on average (8%), and missed our mark on the changes between like reactions (0.28 eV off, or about 100% of their mean size). On those molecules ωB97M-V (7%) and CCSD(T) (5%) met our marks. The highest step of one atom's removal didn't predict the measured activation energies of eight whole etches of Si and SiO₂, and missed our mark. Three of those, all by halogens or their atoms, had a stage for which no path to a stable product was found, and the other five were off by 0.8 eV on average (about 80%). These checks, and any counts of repeated searches, are from calculations in our DFT code, another code. The quickest 26 of 28 steps that were searched afresh in both codes had the same sort of outcome, though in one a search found only a part of the path. Their r²SCAN+rVV10 barriers and other energies differed by a mean 0.018 eV (under 2%), and by at most 0.05 eV but for two reaction energies (0.13 and 0.28 eV), whose searches probably found different products. The other 2 weren't compared. RPBE has no dispersion term, so can put a state that dispersion binds, as it does a large adsorbed molecule, far too high. The methods' agreement is therefore also counted without it. A value “on a cluster” is a hybrid's on the slab, corrected to the named method on a cluster that is cut from it, and so isn't independent of that hybrid's."], "members": [{"member": "(OH)", "note": "Its own record lists a doubt. The bond may stay as a dative one, so this is an addition across it.", "r²SCAN+rVV10": 0.93, "CCSD(T) on a cluster": 1.04, "HSE06-D3(BJ)": 0.99, "rev-vdW-DF2": 0.87, "RPBE": 1.04, "ωB97M-V on a cluster": 0.97}, {"member": "F", "note": "Its own record lists a doubt. The bond may stay as a dative one, so this is an addition across it.", "r²SCAN+rVV10": 0.72, "CCSD(T) on a cluster": 0.93, "HSE06-D3(BJ)": 0.86, "rev-vdW-DF2": 0.75, "RPBE": 0.99, "ωB97M-V on a cluster": 0.82}], "agreement": {"margin": 0.03, "all methods but CCSD(T) on a cluster and RPBE and ωB97M-V on a cluster": {"on_each_member's_sign": {"agree": 2, "disagree": 0}, "on_each_pair's_order": {"agree": 1, "disagree": 0}}, "all methods": {"on_each_member's_sign": {"agree": 2, "disagree": 0}, "on_each_pair's_order": {"agree": 1, "disagree": 0}}, "HSE06-D3(BJ) against r²SCAN+rVV10": {"on_each_member's_sign": {"agree": 2, "disagree": 0}, "on_each_pair's_order": {"agree": 1, "disagree": 0}, "mean_difference": 0.1, "mean_absolute_difference_as_percent_of_the_mean_size": 12.1, "mean_absolute_difference_in_changes_between_members_as_percent_of_their_mean_size": 38.1}, "rev-vdW-DF2 against r²SCAN+rVV10": {"on_each_member's_sign": {"agree": 2, "disagree": 0}, "on_each_pair's_order": {"agree": 1, "disagree": 0}, "mean_difference": -0.015, "mean_absolute_difference_as_percent_of_the_mean_size": 5.5, "mean_absolute_difference_in_changes_between_members_as_percent_of_their_mean_size": 42.9}, "CCSD(T) on a cluster against r²SCAN+rVV10": {"on_each_member's_sign": {"agree": 2, "disagree": 0}, "on_each_pair's_order": {"agree": 1, "disagree": 0}, "mean_difference": 0.16, "mean_absolute_difference_as_percent_of_the_mean_size": 19.4, "mean_absolute_difference_in_changes_between_members_as_percent_of_their_mean_size": 47.6}, "RPBE against r²SCAN+rVV10": {"on_each_member's_sign": {"agree": 2, "disagree": 0}, "on_each_pair's_order": {"agree": 1, "disagree": 0}, "mean_difference": 0.19, "mean_absolute_difference_as_percent_of_the_mean_size": 23.0, "mean_absolute_difference_in_changes_between_members_as_percent_of_their_mean_size": 76.2}, "ωB97M-V on a cluster against r²SCAN+rVV10": {"on_each_member's_sign": {"agree": 2, "disagree": 0}, "on_each_pair's_order": {"agree": 1, "disagree": 0}, "mean_difference": 0.07, "mean_absolute_difference_as_percent_of_the_mean_size": 8.5, "mean_absolute_difference_in_changes_between_members_as_percent_of_their_mean_size": 28.6}}}, {"quantity": "the largest rise on the whole way from the reactants to the products, any desorption included, in eV", "methods_and_checks": ["Plane-wave PAW DFT on slabs in VASP 6.6.1, with no zero-point terms. A learned potential proposed the structures, r²SCAN+rVV10 converged them, and any other method is a single point on those. Where 17 saddles from the same search were set against experiments, mostly for small molecules on silicon and metals, r²SCAN+rVV10's energy from the gas was off by 0.38 eV on average (70% of their mean size), and too low in 16. Against seven measured activation energies of eliminations from silanes, halodisilanes and germanes in the gas, r²SCAN+rVV10 with zero-point terms was off by 0.18 eV on average (8%), and missed our mark on the changes between like reactions (0.28 eV off, or about 100% of their mean size). On those molecules ωB97M-V (7%) and CCSD(T) (5%) met our marks. The highest step of one atom's removal didn't predict the measured activation energies of eight whole etches of Si and SiO₂, and missed our mark. Three of those, all by halogens or their atoms, had a stage for which no path to a stable product was found, and the other five were off by 0.8 eV on average (about 80%). These checks, and any counts of repeated searches, are from calculations in our DFT code, another code. The quickest 26 of 28 steps that were searched afresh in both codes had the same sort of outcome, though in one a search found only a part of the path. Their r²SCAN+rVV10 barriers and other energies differed by a mean 0.018 eV (under 2%), and by at most 0.05 eV but for two reaction energies (0.13 and 0.28 eV), whose searches probably found different products. The other 2 weren't compared. RPBE has no dispersion term, so can put a state that dispersion binds, as it does a large adsorbed molecule, far too high. The methods' agreement is therefore also counted without it. A value “on a cluster” is a hybrid's on the slab, corrected to the named method on a cluster that is cut from it, and so isn't independent of that hybrid's."], "members": [{"member": "(OH)", "note": "Its own record lists a doubt. The bond may stay as a dative one, so this is an addition across it. It includes the relay's own desorption.", "r²SCAN+rVV10": 1.63, "CCSD(T) on a cluster": 1.52, "HSE06-D3(BJ)": 1.58, "rev-vdW-DF2": 1.53, "RPBE": 1.4, "ωB97M-V on a cluster": 1.54}, {"member": "F", "note": "Its own record lists a doubt. The bond may stay as a dative one, so this is an addition across it. It includes the relay's own desorption.", "r²SCAN+rVV10": 1.38, "CCSD(T) on a cluster": 1.35, "HSE06-D3(BJ)": 1.38, "rev-vdW-DF2": 1.36, "RPBE": 1.31, "ωB97M-V on a cluster": 1.33}], "agreement": {"margin": 0.03, "all methods but CCSD(T) on a cluster and RPBE and ωB97M-V on a cluster": {"on_each_member's_sign": {"agree": 2, "disagree": 0}, "on_each_pair's_order": {"agree": 1, "disagree": 0}}, "all methods": {"on_each_member's_sign": {"agree": 2, "disagree": 0}, "on_each_pair's_order": {"agree": 1, "disagree": 0}}, "HSE06-D3(BJ) against r²SCAN+rVV10": {"on_each_member's_sign": {"agree": 2, "disagree": 0}, "on_each_pair's_order": {"agree": 1, "disagree": 0}, "mean_difference": -0.025, "mean_absolute_difference_as_percent_of_the_mean_size": 1.7, "mean_absolute_difference_in_changes_between_members_as_percent_of_their_mean_size": 20.0}, "rev-vdW-DF2 against r²SCAN+rVV10": {"on_each_member's_sign": {"agree": 2, "disagree": 0}, "on_each_pair's_order": {"agree": 1, "disagree": 0}, "mean_difference": -0.06, "mean_absolute_difference_as_percent_of_the_mean_size": 4.0, "mean_absolute_difference_in_changes_between_members_as_percent_of_their_mean_size": 32.0}, "CCSD(T) on a cluster against r²SCAN+rVV10": {"on_each_member's_sign": {"agree": 2, "disagree": 0}, "on_each_pair's_order": {"agree": 1, "disagree": 0}, "mean_difference": -0.07, "mean_absolute_difference_as_percent_of_the_mean_size": 4.7, "mean_absolute_difference_in_changes_between_members_as_percent_of_their_mean_size": 32.0}, "RPBE against r²SCAN+rVV10": {"on_each_member's_sign": {"agree": 2, "disagree": 0}, "on_each_pair's_order": {"agree": 1, "disagree": 0}, "mean_difference": -0.15, "mean_absolute_difference_as_percent_of_the_mean_size": 10.0, "mean_absolute_difference_in_changes_between_members_as_percent_of_their_mean_size": 64.0}, "ωB97M-V on a cluster against r²SCAN+rVV10": {"on_each_member's_sign": {"agree": 2, "disagree": 0}, "on_each_pair's_order": {"agree": 1, "disagree": 0}, "mean_difference": -0.07, "mean_absolute_difference_as_percent_of_the_mean_size": 4.7, "mean_absolute_difference_in_changes_between_members_as_percent_of_their_mean_size": 16.0}}}, {"quantity": "the saddle's energy from the gas, in eV", "methods_and_checks": ["Plane-wave PAW DFT on slabs in VASP 6.6.1, with no zero-point terms. A learned potential proposed the structures, r²SCAN+rVV10 converged them, and any other method is a single point on those. Where 17 saddles from the same search were set against experiments, mostly for small molecules on silicon and metals, r²SCAN+rVV10's energy from the gas was off by 0.38 eV on average (70% of their mean size), and too low in 16. Against seven measured activation energies of eliminations from silanes, halodisilanes and germanes in the gas, r²SCAN+rVV10 with zero-point terms was off by 0.18 eV on average (8%), and missed our mark on the changes between like reactions (0.28 eV off, or about 100% of their mean size). On those molecules ωB97M-V (7%) and CCSD(T) (5%) met our marks. The highest step of one atom's removal didn't predict the measured activation energies of eight whole etches of Si and SiO₂, and missed our mark. Three of those, all by halogens or their atoms, had a stage for which no path to a stable product was found, and the other five were off by 0.8 eV on average (about 80%). These checks, and any counts of repeated searches, are from calculations in our DFT code, another code. The quickest 26 of 28 steps that were searched afresh in both codes had the same sort of outcome, though in one a search found only a part of the path. Their r²SCAN+rVV10 barriers and other energies differed by a mean 0.018 eV (under 2%), and by at most 0.05 eV but for two reaction energies (0.13 and 0.28 eV), whose searches probably found different products. The other 2 weren't compared. RPBE has no dispersion term, so can put a state that dispersion binds, as it does a large adsorbed molecule, far too high. The methods' agreement is therefore also counted without it. A value “on a cluster” is a hybrid's on the slab, corrected to the named method on a cluster that is cut from it, and so isn't independent of that hybrid's."], "members": [{"member": "(OH)", "note": "Its own record lists a doubt. The bond may stay as a dative one, so this is an addition across it.", "r²SCAN+rVV10": -0.35, "CCSD(T) on a cluster": 0.04, "HSE06-D3(BJ)": -0.09, "rev-vdW-DF2": -0.24, "RPBE": 0.56, "ωB97M-V on a cluster": -0.11}, {"member": "F", "note": "Its own record lists a doubt. The bond may stay as a dative one, so this is an addition across it.", "r²SCAN+rVV10": -0.46, "CCSD(T) on a cluster": -0.03, "HSE06-D3(BJ)": -0.18, "rev-vdW-DF2": -0.31, "RPBE": 0.49, "ωB97M-V on a cluster": -0.2}], "agreement": {"margin": 0.03, "all methods but CCSD(T) on a cluster and RPBE and ωB97M-V on a cluster": {"on_each_member's_sign": {"agree": 2, "disagree": 0}, "on_each_pair's_order": {"agree": 1, "disagree": 0}}, "all methods": {"on_each_member's_sign": {"agree": 0, "disagree": 2}, "on_each_pair's_order": {"agree": 1, "disagree": 0}}, "HSE06-D3(BJ) against r²SCAN+rVV10": {"on_each_member's_sign": {"agree": 2, "disagree": 0}, "on_each_pair's_order": {"agree": 1, "disagree": 0}, "mean_difference": 0.27, "mean_absolute_difference_as_percent_of_the_mean_size": 66.7, "mean_absolute_difference_in_changes_between_members_as_percent_of_their_mean_size": 18.2}, "rev-vdW-DF2 against r²SCAN+rVV10": {"on_each_member's_sign": {"agree": 2, "disagree": 0}, "on_each_pair's_order": {"agree": 1, "disagree": 0}, "mean_difference": 0.13, "mean_absolute_difference_as_percent_of_the_mean_size": 32.1, "mean_absolute_difference_in_changes_between_members_as_percent_of_their_mean_size": 36.4}, "CCSD(T) on a cluster against r²SCAN+rVV10": {"on_each_member's_sign": {"agree": 0, "disagree": 1, "too_close_to_tell": 1}, "on_each_pair's_order": {"agree": 1, "disagree": 0}, "mean_difference": 0.41, "mean_absolute_difference_as_percent_of_the_mean_size": 101.2, "mean_absolute_difference_in_changes_between_members_as_percent_of_their_mean_size": 36.4}, "RPBE against r²SCAN+rVV10": {"on_each_member's_sign": {"agree": 0, "disagree": 2}, "on_each_pair's_order": {"agree": 1, "disagree": 0}, "mean_difference": 0.93, "mean_absolute_difference_as_percent_of_the_mean_size": 229.6, "mean_absolute_difference_in_changes_between_members_as_percent_of_their_mean_size": 36.4}, "ωB97M-V on a cluster against r²SCAN+rVV10": {"on_each_member's_sign": {"agree": 2, "disagree": 0}, "on_each_pair's_order": {"agree": 1, "disagree": 0}, "mean_difference": 0.25, "mean_absolute_difference_as_percent_of_the_mean_size": 61.7, "mean_absolute_difference_in_changes_between_members_as_percent_of_their_mean_size": 18.2}}}, {"quantity": "the adsorption energy, in eV", "methods_and_checks": ["Plane-wave PAW DFT on slabs in VASP 6.6.1, with no zero-point terms. A learned potential proposed the structures, r²SCAN+rVV10 converged them, and any other method is a single point on those. Where 17 saddles from the same search were set against experiments, mostly for small molecules on silicon and metals, r²SCAN+rVV10's energy from the gas was off by 0.38 eV on average (70% of their mean size), and too low in 16. Against seven measured activation energies of eliminations from silanes, halodisilanes and germanes in the gas, r²SCAN+rVV10 with zero-point terms was off by 0.18 eV on average (8%), and missed our mark on the changes between like reactions (0.28 eV off, or about 100% of their mean size). On those molecules ωB97M-V (7%) and CCSD(T) (5%) met our marks. The highest step of one atom's removal didn't predict the measured activation energies of eight whole etches of Si and SiO₂, and missed our mark. Three of those, all by halogens or their atoms, had a stage for which no path to a stable product was found, and the other five were off by 0.8 eV on average (about 80%). These checks, and any counts of repeated searches, are from calculations in our DFT code, another code. The quickest 26 of 28 steps that were searched afresh in both codes had the same sort of outcome, though in one a search found only a part of the path. Their r²SCAN+rVV10 barriers and other energies differed by a mean 0.018 eV (under 2%), and by at most 0.05 eV but for two reaction energies (0.13 and 0.28 eV), whose searches probably found different products. The other 2 weren't compared. RPBE has no dispersion term, so can put a state that dispersion binds, as it does a large adsorbed molecule, far too high. The methods' agreement is therefore also counted without it. A value “on a cluster” is a hybrid's on the slab, corrected to the named method on a cluster that is cut from it, and so isn't independent of that hybrid's."], "members": [{"member": "(OH)", "note": "Its own record lists a doubt. The bond may stay as a dative one, so this is an addition across it.", "r²SCAN+rVV10": -1.28, "CCSD(T) on a cluster": -1.0, "HSE06-D3(BJ)": -1.09, "rev-vdW-DF2": -1.11, "RPBE": -0.48, "ωB97M-V on a cluster": -1.08}, {"member": "F", "note": "Its own record lists a doubt. The bond may stay as a dative one, so this is an addition across it.", "r²SCAN+rVV10": -1.18, "CCSD(T) on a cluster": -0.97, "HSE06-D3(BJ)": -1.03, "rev-vdW-DF2": -1.06, "RPBE": -0.5, "ωB97M-V on a cluster": -1.02}], "agreement": {"margin": 0.03, "all methods but CCSD(T) on a cluster and RPBE and ωB97M-V on a cluster": {"on_each_member's_sign": {"agree": 2, "disagree": 0}, "on_each_pair's_order": {"agree": 1, "disagree": 0}}, "all methods": {"on_each_member's_sign": {"agree": 2, "disagree": 0}, "on_each_pair's_order": {"agree": 0, "disagree": 0, "too_close_to_tell": 1}}, "HSE06-D3(BJ) against r²SCAN+rVV10": {"on_each_member's_sign": {"agree": 2, "disagree": 0}, "on_each_pair's_order": {"agree": 1, "disagree": 0}, "mean_difference": 0.17, "mean_absolute_difference_as_percent_of_the_mean_size": 13.8, "mean_absolute_difference_in_changes_between_members_as_percent_of_their_mean_size": 40.0}, "rev-vdW-DF2 against r²SCAN+rVV10": {"on_each_member's_sign": {"agree": 2, "disagree": 0}, "on_each_pair's_order": {"agree": 1, "disagree": 0}, "mean_difference": 0.145, "mean_absolute_difference_as_percent_of_the_mean_size": 11.8, "mean_absolute_difference_in_changes_between_members_as_percent_of_their_mean_size": 50.0}, "CCSD(T) on a cluster against r²SCAN+rVV10": {"on_each_member's_sign": {"agree": 2, "disagree": 0}, "on_each_pair's_order": {"agree": 0, "disagree": 0, "too_close_to_tell": 1}, "mean_difference": 0.245, "mean_absolute_difference_as_percent_of_the_mean_size": 19.9, "mean_absolute_difference_in_changes_between_members_as_percent_of_their_mean_size": 70.0}, "RPBE against r²SCAN+rVV10": {"on_each_member's_sign": {"agree": 2, "disagree": 0}, "on_each_pair's_order": {"agree": 0, "disagree": 0, "too_close_to_tell": 1}, "mean_difference": 0.74, "mean_absolute_difference_as_percent_of_the_mean_size": 60.2, "mean_absolute_difference_in_changes_between_members_as_percent_of_their_mean_size": 120.0}, "ωB97M-V on a cluster against r²SCAN+rVV10": {"on_each_member's_sign": {"agree": 2, "disagree": 0}, "on_each_pair's_order": {"agree": 1, "disagree": 0}, "mean_difference": 0.18, "mean_absolute_difference_as_percent_of_the_mean_size": 14.6, "mean_absolute_difference_in_changes_between_members_as_percent_of_their_mean_size": 40.0}}}, {"quantity": "the reaction energy, in eV", "methods_and_checks": ["Plane-wave PAW DFT on slabs in VASP 6.6.1, with no zero-point terms. A learned potential proposed the structures, r²SCAN+rVV10 converged them, and any other method is a single point on those. Where 17 saddles from the same search were set against experiments, mostly for small molecules on silicon and metals, r²SCAN+rVV10's energy from the gas was off by 0.38 eV on average (70% of their mean size), and too low in 16. Against seven measured activation energies of eliminations from silanes, halodisilanes and germanes in the gas, r²SCAN+rVV10 with zero-point terms was off by 0.18 eV on average (8%), and missed our mark on the changes between like reactions (0.28 eV off, or about 100% of their mean size). On those molecules ωB97M-V (7%) and CCSD(T) (5%) met our marks. The highest step of one atom's removal didn't predict the measured activation energies of eight whole etches of Si and SiO₂, and missed our mark. Three of those, all by halogens or their atoms, had a stage for which no path to a stable product was found, and the other five were off by 0.8 eV on average (about 80%). These checks, and any counts of repeated searches, are from calculations in our DFT code, another code. The quickest 26 of 28 steps that were searched afresh in both codes had the same sort of outcome, though in one a search found only a part of the path. Their r²SCAN+rVV10 barriers and other energies differed by a mean 0.018 eV (under 2%), and by at most 0.05 eV but for two reaction energies (0.13 and 0.28 eV), whose searches probably found different products. The other 2 weren't compared. RPBE has no dispersion term, so can put a state that dispersion binds, as it does a large adsorbed molecule, far too high. The methods' agreement is therefore also counted without it. A value “on a cluster” is a hybrid's on the slab, corrected to the named method on a cluster that is cut from it, and so isn't independent of that hybrid's."], "members": [{"member": "(OH)", "note": "Its own record lists a doubt. The bond may stay as a dative one, so this is an addition across it. It's to the lowest product found. The path's own is +0.35 eV in r²SCAN+rVV10. ", "r²SCAN+rVV10": 0.21, "HSE06-D3(BJ)": 0.41, "rev-vdW-DF2": 0.3, "RPBE": 0.84}, {"member": "F", "note": "Its own record lists a doubt. The bond may stay as a dative one, so this is an addition across it.", "r²SCAN+rVV10": 0.19, "CCSD(T) on a cluster": 0.38, "HSE06-D3(BJ)": 0.35, "rev-vdW-DF2": 0.3, "RPBE": 0.81, "ωB97M-V on a cluster": 0.31}], "agreement": {"margin": 0.03, "all methods but RPBE and CCSD(T) on a cluster and ωB97M-V on a cluster": {"on_each_member's_sign": {"agree": 2, "disagree": 0}, "on_each_pair's_order": {"agree": 0, "disagree": 0, "too_close_to_tell": 1}}, "all methods": {"on_each_member's_sign": {"agree": 2, "disagree": 0}, "on_each_pair's_order": {"agree": 0, "disagree": 0, "too_close_to_tell": 1}}, "HSE06-D3(BJ) against r²SCAN+rVV10": {"on_each_member's_sign": {"agree": 2, "disagree": 0}, "on_each_pair's_order": {"agree": 0, "disagree": 0, "too_close_to_tell": 1}, "mean_difference": 0.18, "mean_absolute_difference_as_percent_of_the_mean_size": 90.0, "mean_absolute_difference_in_changes_between_members_as_percent_of_their_mean_size": null}, "rev-vdW-DF2 against r²SCAN+rVV10": {"on_each_member's_sign": {"agree": 2, "disagree": 0}, "on_each_pair's_order": {"agree": 0, "disagree": 0, "too_close_to_tell": 1}, "mean_difference": 0.1, "mean_absolute_difference_as_percent_of_the_mean_size": 50.0, "mean_absolute_difference_in_changes_between_members_as_percent_of_their_mean_size": null}, "RPBE against r²SCAN+rVV10": {"on_each_member's_sign": {"agree": 2, "disagree": 0}, "on_each_pair's_order": {"agree": 0, "disagree": 0, "too_close_to_tell": 1}, "mean_difference": 0.625, "mean_absolute_difference_as_percent_of_the_mean_size": 312.5, "mean_absolute_difference_in_changes_between_members_as_percent_of_their_mean_size": null}}}]}